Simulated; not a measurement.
{"property": "binding of a point defect to a dislocation", "host": "GaP", "host_structure": "zinc-blende", "dislocation": "30° Shockley partial", "burgers_vector": "1/6⟨112⟩, 2.23 Å long", "line": "⟨110⟩", "glide_plane": "{111}", "core": "P core", "form": "glide set, with its core atoms paired along the line", "defect": "interstitial F", "series": ["Interstitials at the 30° Shockley partial (P core) in GaP, by defect", "Interstitial F at the dislocations of GaP, by dislocation"], "definition": "The defect's energy in the perfect crystal less that at its best place found at the core, each over the same cell without it, so that a positive value means attraction. The defect is defined by the atoms added and removed, and may take any shape. The main value has the Fermi level at the middle of each method's own gap, and on each side the charge that HSE06 makes stable there, among those found. The cores' own bands keep their filling.", "cell": "A periodic cell of 576 atoms, 15.4 Å long along the line, has two straight dislocations of opposite sign, joined by a ribbon of intrinsic stacking fault. Each lies 19 Å from the nearest other, and the cell was strained to cancel its mean stress, except along the line. The two cores are chemically unlike, and can carry opposite charges, which shifts each one's electrostatic potential. One dislocation takes the defect.", "method": "Plane-wave PAW DFT in our DFT code, at 0 K, with no vibrations or spin–orbit coupling. Every run has a cutoff of 330 eV (the middle of its fade, and below the program's default for many elements) and Gaussian smearing of 0.01 eV. r²SCAN relaxed the structures, at its own lattice. The values in HSE06 and a dielectric-dependent r²SCAN hybrid (10.7% exact exchange, which is 1/ε∞ in r²SCAN) are single points on those. Each supercell's energy follows our DFT code's search for lower electronic states, magnetic ones included. The reference is a perfect supercell of 576 atoms with the same length along the line. Forces are under 0.02 eV/Å, at the k-point (¼, ¼, ¼). Charged cells have Kumagai and Oba's correction, with r²SCAN's static permittivity (a mean of 11.4), and the two cells are aligned by the potential at the atoms farthest from the cores. A charge counts only where our own test finds its carriers bound to the defect, and not spread through the cell or along a core. A carrier that only a hybrid's own relaxation would trap is missed.", "search": "At the core the learned potential PET-MAD made 96 relaxations, from unlike hollows and other places and from random leaps. At each charge of the main search another learned potential relaxed 76 starts. DFT relaxed 17 structures: the lowest of those, and at other charges its own lowest and some with a bond opened. The perfect crystal was searched likewise, with 12 in DFT.", "known_errors": "This kind of calculation missed its small check against measurements. In Si, r²SCAN binds neutral O 44% and neutral B 90% more strongly than measured, and neutral Au 53% more weakly, though measurements average over sites. A weaker check of sites, mostly against images of nitride alloys, passed with 9 of 10: in eight cases in GaN, AlN and diamond (four from one experiment) r²SCAN puts the solute on the observed side of the core, as its size alone would, and in GaN it picks the dislocation that gathers more Al, but not the one that gathers more Mg. Binding energies in other hosts, and the charge levels, are unchecked. In 15 repeats, a cell with 1.8 times the atoms changed r²SCAN's binding by 0.025 eV (3%) on average, and by up to 0.08 eV (20%) for a charged dopant in GaAs. In 5, a longer line changed it by 0.016 eV (1%) on average. In 29 random cases, two searches from different seeds, one twice as wide and neither with exchanges of atoms, gave main values within 0.05 eV in 25. For a vacancy and an interstitial in SiC they differed by 0.6 and 0.7 eV (19 and 66%). In 6 cases the energy at some charge differed by over 0.1 eV, so the other charges and the levels are less sure. On 67 bindings in 14 semiconductors, r²SCAN in VASP differed by 0.024 eV (2%) on average, and at most by 0.18 eV (43%), for Cu in InP. That leaves out five in which VASP ended in another spin state, and those in which it gave no value. In 58 tests of r²SCAN, PBEsol and RPBE on small cells, these settings gave forces within 0.5% of those at 600 eV with the default cores.", "doubts": ["A charged defect's binding here includes the electrostatic potential of a charged line, which depends on the distance to the other core, and in a real crystal on its screening."], "charge": {"at_the_core": -1, "in_the_perfect_crystal": -1}, "binding_energy_eV": {"r²SCAN": 1.51, "HSE06": 1.5, "dielectric-dependent r²SCAN hybrid": 1.52}, "agreement": "All find attraction. They span 0.02 eV, or 1% of their mean size.", "by_charge": {"+3": {"r²SCAN at the core": "not calculated", "r²SCAN in the perfect crystal": "leaves holes in a band"}, "+1": {"r²SCAN at the core": "changes the other dislocation's bonds, probably by passing carriers to it", "r²SCAN in the perfect crystal": "1 P + 1 Ga at 1.68–2.00 Å, 0.0 μB"}, "0": {"r²SCAN at the core": "changes the other dislocation's bonds, probably by passing carriers to it", "r²SCAN in the perfect crystal": "2 Ga at 1.89–2.36 Å, 1.0 μB, and metastable, as freeing carriers to a band gains 0.55 eV"}, "−1": {"r²SCAN at the core": "1 Ga at 1.95 Å, 0.0 μB", "r²SCAN in the perfect crystal": "4 Ga + 6 P at 2.26–2.81 Å, 0.0 μB", "binding_eV": {"r²SCAN": 1.51, "HSE06": 1.5}}, "−2": {"r²SCAN at the core": "1 Ga at 1.92 Å, 1.0 μB, but not stable while the clean core is neutral, so the core itself may hold these carriers", "r²SCAN in the perfect crystal": "not calculated"}, "−3": {"r²SCAN at the core": "1 Ga at 1.92 Å, 0.0 μB, but not stable while the clean core is neutral, so the core itself may hold these carriers", "r²SCAN in the perfect crystal": "not calculated"}}, "charge_levels": {"about": "Transitions between the charges that count, in eV above the perfect crystal's valence edge, so with no shallow, hydrogen-like ones. HSE06 has only the charges that r²SCAN makes stable, or nearly so, in or near its gap, at the core or in the crystal. The core's are given only within the window in which the clean core stays neutral, as judged by the clean array's bands and by opening a bond to trap two carriers.", "r²SCAN": {"crystal's_gap": 1.85, "in_the_perfect_crystal": {"+1/−1": 0.22}, "window": [0.29, 1.0], "at_the_core": "none found", "binding_eV_with_the_Fermi_level_at_the_window's_ends": [1.51, 1.51]}, "HSE06": {"crystal's_gap": 2.23, "in_the_perfect_crystal": {"+1/−1": 0.55}, "window": [0.36, 1.34], "at_the_core": "none found", "binding_eV_with_the_Fermi_level_at_the_window's_ends": [1.12, 1.5]}}, "by_place": {"about": "r²SCAN's binding at each unlike place that it relaxed, with the charge −1 there and in the perfect crystal.", "columns": ["x from the core's middle (Å)", "y", "the clean site's volume (% over the crystal's)", "nearest atoms", "binding (eV)"], "rows": [[0.0, -0.2, 3.8, "1 Ga at 1.95 Å", 1.51], [-0.5, -1.4, 3.0, "1 Ga at 2.10 Å", 1.03], [-0.2, 0.2, 4.8, "2 Ga at 1.88–2.24 Å", 0.41], [1.0, 2.4, 3.0, "1 P + 1 Ga at 1.69–2.11 Å", -0.58], [1.0, 2.4, 4.7, "1 P at 1.69 Å", -0.6]]}, "structures_in_r²SCAN": {"about": "Of the main states. Atoms are given in Å from the guest, with z along the line, and at the core y normal to {111}. The crystal's nearest neighbours are 2.36 Å apart. An interstitial's clean site is the six nearest atoms of the clean cell. A Löwdin charge depends on its basis, and suits only a comparison of the two places.", "clean_core": {"period_ang": 7.71, "in_7.71_ang_of_line": {"rings_of_3_4_5_or_7_atoms": {"5": 3}, "atoms_without_their_four_usual_neighbours": {"P bonded to 3 Ga and 1 P": 2}}, "shortest_and_longest_bonds_ang": {"Ga–P": [2.31, 2.46], "P–P": [2.26, 2.26]}, "least_and_greatest_bond_angle_deg": [90, 126]}, "at_the_core": {"ang_from_the_core's_middle": 0.2, "side": "level with its middle", "clean_site's_Voronoi_volume_percent_over_the_crystal's": 3.8, "electron's_potential_energy_at_the_clean_site_over_the_far_atoms'_eV": -0.45, "nearest_atoms": "1 Ga at 1.95 Å", "host_atoms_that_moved_over_0.3_bonds": 0, "Lowdin_charge_e": -0.55, "moment_added_to_the_cell_muB": 0.0, "charge_correction_eV": 0.07, "atoms": ["F 0.00 0.00 0.00", "Ga 1.48 0.33 1.24", "P -0.31 -0.60 2.67", "Ga -2.11 0.37 -1.80", "P -0.17 -0.60 -2.90", "P 2.92 -0.42 -0.54", "Ga 1.93 0.35 -2.53", "P 1.52 2.69 0.96", "Ga -2.35 0.38 2.20", "P -3.25 -0.43 0.15", "Ga -0.27 -2.86 1.90", "P -1.90 2.71 -1.37", "P 0.82 -3.49 -0.16", "Ga -0.21 -2.87 -2.18", "Ga 0.37 3.44 -1.03", "Ga 3.04 -2.76 -0.39", "P -1.96 2.71 2.51", "P 1.58 2.68 -2.89"]}, "in_the_perfect_crystal": {"nearest_atoms": "4 Ga + 6 P at 2.26–2.81 Å", "host_atoms_that_moved_over_0.3_bonds": 0, "Lowdin_charge_e": -0.51, "moment_added_to_the_cell_muB": 0.0, "charge_correction_eV": 0.07, "atoms": ["F 0.00 0.00 0.00", "Ga 0.00 2.26 0.00", "Ga -2.13 -0.76 0.00", "Ga 1.07 -0.76 -1.84", "Ga 1.07 -0.76 1.85", "P 1.15 1.62 -1.98", "P -1.14 -1.62 -1.98", "P -2.29 1.62 0.00", "P 1.15 1.62 1.98", "P -1.14 -1.62 1.98", "P 2.29 -1.62 0.00"]}}, "run_times": ["r²SCAN relaxation of the host alone in the dipole's cell, with a search for lower electronic states, in our DFT code (576 atoms): 46 s on one H200.", "a search of a defect's sites and shapes, with the learned potential PET-MAD, 2 runs (576 atoms): 433 to 459 s each on 16 vCPUs (AMD EPYC 9755).", "r²SCAN relaxation of the defect in the dipole's cell, with a search for lower electronic states, in our DFT code, 17 runs (577 atoms): 43 to 159 s each on one H100.", "relaxations with a learned potential, and not DFT, 10 runs (577 atoms): 9 to 29 s each on one shared H100.", "r²SCAN relaxation of the host after the guest has left, in the dipole's cell, with a search for lower electronic states, in our DFT code, 2 runs (576 atoms): 43 to 66 s each on one H100.", "HSE06 single point of the defect in the dipole's cell, with a search for lower electronic states, in our DFT code, 2 runs (577 atoms): 99 to 103 s each on one H100.", "HSE06 single point of the host alone in the dipole's cell, with a search for lower electronic states, in our DFT code (576 atoms): 86 s on one H100.", "r²SCAN relaxation of carriers that the clean core traps, in the dipole's cell, with a search for lower electronic states, in our DFT code, 2 runs (576 atoms): 45 to 58 s each on one H200.", "HSE06 single point of carriers that the clean core traps, in the dipole's cell, with a search for lower electronic states, in our DFT code (576 atoms): 82 s on one H200.", "dielectric-dependent r²SCAN hybrid single point of the defect in the dipole's cell, with a search for lower electronic states, in our DFT code (577 atoms): 132 s on one H100.", "dielectric-dependent r²SCAN hybrid single point of the host alone in the dipole's cell, with a search for lower electronic states, in our DFT code (576 atoms): 116 s on one H200.", "r²SCAN relaxation of the host alone in the perfect supercell, with a search for lower electronic states, in our DFT code (576 atoms): 35 s on one H200.", "r²SCAN relaxation of the defect in the perfect supercell, with a search for lower electronic states, in our DFT code, 12 runs (577 atoms): 40 to 132 s each on one H100.", "HSE06 single point of the defect in the perfect supercell, with a search for lower electronic states, in our DFT code, 2 runs (577 atoms): 93 to 105 s each on one H100.", "HSE06 single point of the host alone in the perfect supercell, with a search for lower electronic states, in our DFT code (576 atoms): 79 s on one H200.", "dielectric-dependent r²SCAN hybrid single point of the defect in the perfect supercell, with a search for lower electronic states, in our DFT code (577 atoms): 122 s on one H100.", "dielectric-dependent r²SCAN hybrid single point of the host alone in the perfect supercell, with a search for lower electronic states, in our DFT code (576 atoms): 112 s on one H200."]}